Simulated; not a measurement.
{"formula": "C4H8Cl2O2Sn", "space_group": "P2_1/c", "property": "band gap", "method": {"name": "HSE06, without phonons or spin–orbit coupling, but for the values that name the coupling", "program": "dft"}, "notes": ["The change that spin–orbit coupling makes to the gap is from HSE06 made self-consistent with it."], "structure": {"cell": {"a": 6.723, "b": 9.917, "c": 12.293, "beta": 99.27}, "sites": [["Sn", "4e", 0.0716, 0.164, 0.2683], ["H", "4e", 0.0282, -0.0025, 0.0976], ["H", "4e", 0.0482, 0.6298, 0.0383], ["H", "4e", 0.1182, 0.1551, 0.0557], ["H", "4e", 0.2128, 0.7491, 0.117], ["H", "4e", 0.2426, 0.5731, 0.1456], ["H", "4e", 0.2886, 0.0409, 0.1354], ["H", "4e", 0.4682, 0.6594, 0.9977], ["H", "4e", 0.4545, 0.1742, 0.6331], ["C", "4e", 0.1349, 0.079, 0.1203], ["C", "4e", 0.1347, 0.6532, 0.1189], ["C", "4e", 0.2493, 0.599, 0.8599], ["C", "4e", 0.4199, 0.6884, 0.912], ["O", "4e", 0.0833, 0.6426, 0.8113], ["O", "4e", 0.2902, 0.0256, 0.3689], ["Cl", "4e", 0.3273, 0.1731, 0.8302], ["Cl", "4e", 0.3568, 0.6378, 0.407]], "relaxed_in": "r²SCAN+rVV10", "starting_structure": "a measured one from the Crystallography Open Database"}, "values": {"band_gap_eV": 6.35, "gap_type": "direct", "valence_top_at": "Γ", "conduction_bottom_at": "Γ", "least_direct_gap_eV": 6.35, "band_gap_with_spin_orbit_eV": 6.35, "least_direct_gap_with_spin_orbit_eV": 6.35}, "ground_state": {"method": "r²SCAN+rVV10", "program": "dft", "energy_above_hull_meV_per_atom": 179, "band_gap_eV": 5.32, "band_gap_with_spin_orbit_eV": 5.32, "magnetic_order": "none"}, "notes_on_the_results": {"notes": ["The remaining notes are on the crystal's structure and ground state.", "Its volume ends 7% smaller than in the measured structure from which it began. The calculation leaves out thermal and zero-point expansion."], "on_the_method": {"known_error": "In our tests on 19 crystals other than halides to which it gave over 6 eV, HSE06 missed the measured gap, mostly an edge of absorption, by 0.65 eV on average, and was usually too narrow."}}, "run_times": {"this_property": ["HSE06 single point with band energies (68 atoms, 12 k-points, bands at 6 k-points): 38 s on 32 vCPUs (AMD EPYC).", "HSE06 single point (68 atoms, 6 k-points): 20 s on 32 vCPUs (AMD EPYC).", "HSE06+SOC single point (68 atoms, 6 k-points): 1.7 min on 32 vCPUs (AMD EPYC).", "Together these used 84 vCPU-minutes."]}}